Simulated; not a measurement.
{"formula": "Pt2In2O7", "space_group": "Fd-3m", "property": "band gap", "method": {"name": "HSE06, without phonons or spin–orbit coupling, but for the values that name the coupling", "program": "dft", "known_error": "We have no test on such crystals, and in our tests on nine compounds of Pd, Pt or Ir without moments, none an oxide, fluoride or chloride, HSE06 missed the measured gap by 0.3 eV on average, either way."}, "notes": ["If this gap lies between the filled and the empty d levels of Pt, excitations within that shell can absorb light far below it.", "The change that spin–orbit coupling makes to the gap is from HSE06 made self-consistent with it."], "values": {"band_gap_eV": 3.82, "gap_type": "direct", "valence_top_at": "Γ", "conduction_bottom_at": "Γ", "least_direct_gap_eV": 3.82, "band_gap_with_spin_orbit_eV": 3.59, "least_direct_gap_with_spin_orbit_eV": 3.59}, "structure": {"origin_choice": 2, "cell": {"a": 9.993}, "sites": [["Pt", "16c", 0, 0, 0], ["In", "16d", 0.5, 0.5, 0.5], ["O", "8b", 0.375, 0.375, 0.375], ["O", "48f", 0.3426, 0.125, 0.125]], "relaxed_in": "r²SCAN", "starting_structure": "a calculated one from the Materials Project"}, "ground_state": {"method": "r²SCAN", "program": "dft", "energy_above_hull_meV_per_atom": 0, "band_gap_eV": 2.74, "band_gap_with_spin_orbit_eV": 2.53, "magnetic_order": "none"}, "run_times": {"this_property": ["HSE06 single point, 2 runs (22 atoms): 12 s (16 k-points) and 22 s (4×4×4 k-mesh) on 16 vCPUs (AMD EPYC).", "HSE06+SOC single point (22 atoms, 16 k-points): 59 s on 16 vCPUs (AMD EPYC).", "Together these used 25 vCPU-minutes."]}}